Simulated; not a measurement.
{"formula": "Cu2O", "space_group": "Pn-3m", "property": "electronic permittivity and Born charges", "method": {"name": "HSE06 perturbation theory, with the ions held, on the structure from r²SCAN", "program": "dft", "known_error": "In our tests of HSE06 on 19 crystals without moments, the electronic permittivity was typically 2% from the measured one, and at worst 35% too low."}, "notes": ["The indices and the reflectance, at normal incidence, hold well below the gap and above the vibrations, and the polarisability is by Clausius and Mossotti's relation.", "Tensors have x along a and y in the plane of a and b, and a Born tensor is that of the atom at its site's listed position, with a row for each direction of the field.", "The structure's stability wasn't tested in HSE06.", "The remaining notes are on the crystal's structure and ground state.", "r²SCAN binds monovalent Cu in oxides too weakly against divalent Cu and the metal, by about 0.1 eV for each Cu atom in our test against measurement. So it makes Cu₂O unstable against CuO and Cu, though the real one is stable.", "r²SCAN puts Cu's and Ag's filled d levels too high, so such a compound's gap is typically 0.8 to 1.5 eV too narrow, and can close."], "caution": "Some of these results are doubtful; see the notes after them.", "values": {"electronic_permittivity": 6.4, "refractive_index": 2.53, "principal_refractive_indices": [2.529, 2.529, 2.529], "birefringence": 0.0, "reflectance_below_the_gap": 0.188, "electronic_polarisability_Å3_per_formula_unit": 5.87, "electronic_permittivity_tensor": [[6.4, 0, 0], [0, 6.4, 0], [0, 0, 6.4]], "born_charges_e": [{"site": "Cu", "mean": 0.84, "tensor": [[0.84, 0.38, 0.38], [0.38, 0.84, 0.38], [0.38, 0.38, 0.84]]}, {"site": "O", "mean": -1.67}]}, "measured": ["The measured electronic permittivity is 6.46 (quoted by Cipriano et al., Journal of Chemical Theory and Computation, 2020).", "The measured refractive index is 2.85, for light of 671 nm (assessed by Fleischer et al., U.S. Geological Survey Bulletin 1627, 1984).", "An index that is measured with visible or near-infrared light lies above its long-wavelength limit, and the more so the nearer the light is to the gap.", "Measured: electronic permittivity 6.46.", "Measured: electronic permittivity 6.25.", "Measured: refractive index 2.849 (cuprite, 298 K, red light).", "Measured: refractive index 2.787 (at 589 nm).", "Measured: refractive index 2.849 (cuprite, red light)."], "structure": {"origin_choice": 2, "cell": {"a": 4.246}, "sites": [["Cu", "4b", 0, 0, 0], ["O", "2a", 0.25, 0.25, 0.25]], "relaxed_in": "r²SCAN", "starting_structure": "a measured one from the Crystallography Open Database"}, "ground_state": {"method": "r²SCAN", "program": "dft", "energy_above_hull_meV_per_atom": 27, "magnetic_order": "none"}, "notes_on_the_results": {"notes": ["Where the gap without exact exchange is narrow or closed, as it is here, HSE06's electronic permittivity can be far off."]}, "run_times": {"this_property": ["HSE06 single point (6 atoms, 5×5×5 k-mesh): 9 s on 16 vCPUs (Intel Xeon).", "HSE06 DFPT permittivity and Born charges with their ground state (6 atoms, 5×5×5 k-mesh, 8×8×8 k-mesh for the field's response in a reduced basis, 3×3×3 k-mesh for the exact exchange in that response): 2.5 min on 16 vCPUs (AMD EPYC).", "Together these used 42 vCPU-minutes."]}}